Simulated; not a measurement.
{"formula": "Ca4GeAs", "space_group": "P4/mmm", "property": "electric field gradients and quadrupole couplings", "method": {"name": "r²SCAN", "program": "dft", "known_error": "In our tests on 74 crystals, 83 quadrupole couplings of various elements lay typically 10% from the measured ones, and within 25% four times in five, though small ones can be far off."}, "notes": ["The gradients are for atoms at rest. Vzz is the tensor's principal value of largest size. A coupling is the size of eQVzz/h, for the isotope's tabulated quadrupole moment Q (Stone, IAEA, INDC(NDS)-0833, 2021)."], "caution": "Some of these results are doubtful; see the notes after them.", "structure": {"cell": {"a": 5.001, "c": 7.056}, "sites": [["Ca", "4i", 0, 0.5, 0.2478], ["Ge", "1a", 0, 0, 0], ["As", "1d", 0.5, 0.5, 0.5]], "relaxed_in": "r²SCAN", "starting_structure": "a guess, made by putting other elements into a known structure and scaling its cell"}, "values": {"sites": {"Ca": {"Vzz_1e21_V_per_m2": -0.99, "asymmetry": 0.75, "isotope": "43Ca", "quadrupole_coupling_size_MHz": 0.974, "highest_NQR_line_MHz": 0.196}, "Ge": {"Vzz_1e21_V_per_m2": 1.03, "asymmetry": 0.0, "isotope": "73Ge", "quadrupole_coupling_size_MHz": 4.9, "highest_NQR_line_MHz": 0.817}, "As": {"Vzz_1e21_V_per_m2": -0.53, "asymmetry": 0.0, "Vzz_axis": "along c", "isotope": "75As", "quadrupole_coupling_size_MHz": 4.02, "highest_NQR_line_MHz": 2.01}}}, "ground_state": {"method": "r²SCAN", "program": "dft", "energy_above_hull_meV_per_atom": 21, "magnetic_order": "none"}, "notes_on_the_results": {"notes": ["By Löwdin's projections, As's p orbital along the axis of Vzz holds 1.45 electrons, and the two across it 1.45 each on average. These counts move charge from anions to cations, so they compare only between sites with like neighbours, and to about 0.03 electron. In our tests an imbalance of under 0.2 electron followed the gradient poorly.", "At Ca and Ge, a coarser mesh of k-points may change the gradient by up to a quarter, or by 0.04 × 10²¹ V/m² where it is small."]}, "run_times": {"this_property": ["r²SCAN single point with electric field gradients (6 atoms, 2,268 k-points): 9 s on 16 vCPUs (AMD EPYC).", "r²SCAN single point with electric field gradients (6 atoms, 1,134 k-points): 20 s on 4 vCPUs (AMD EPYC).", "r²SCAN single point (6 atoms, 490 k-points, spin-polarised): 61 s on 4 vCPUs (AMD EPYC).", "Together these used 7.8 vCPU-minutes."]}}